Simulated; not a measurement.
{"formula": "Al4TiO8", "space_group": "C2/m", "property": "pair of antisites", "of": {"defect": "Al and Ti on each other's sites", "charge": 0}, "method": {"name": "r²SCAN supercell, relaxed in a fixed cell", "program": "dft", "known_error": "It wasn't checked against measurement; in our tests larger cells changed it by up to 0.52 eV, and may change it by more where the two atoms aren't neighbours or leave their sites."}, "notes": ["Two nearby atoms of unlike elements, from among Al and Ti, were exchanged in a supercell of 104 atoms that repeats every 11.0 Å, and all atoms were relaxed in the fixed cell.", "Only the neutral defect was calculated, though in a crystal with a gap a charged one may cost less.", "An element's sites are numbered in the order in which the structure lists them.", "The remaining notes are on the crystal's structure and ground state.", "The gap in r²SCAN is typically 20 to 30% too narrow, by our tests."], "structure": {"cell": {"a": 11.724, "b": 2.935, "c": 9.248, "beta": 123.82}, "sites": [["Al", "4i", 0.238, 0, 0.6323], ["Al", "4i", 0.4631, 0, 0.2892], ["Ti", "2a", 0, 0, 0], ["O", "4i", 0.1047, 0, 0.6846], ["O", "4i", 0.1702, 0, 0.2259], ["O", "4i", 0.3564, 0, 0.5435], ["O", "4i", 0.439, 0, 0.0834]], "relaxed_in": "r²SCAN", "starting_structure": "a calculated one, made by putting other elements into a structure from the Materials Project or the Crystallography Open Database and relaxing it with the learned potential PET-OMat"}, "values": {"energy_to_exchange_two_nearby_atoms_eV": 0.23}, "ground_state": {"method": "r²SCAN", "program": "dft", "energy_above_hull_meV_per_atom": 21, "magnetic_order": "none"}, "notes_on_the_results": {"notes": ["The cheapest pair is Al1–Ti (3.39 Å), whose exchange takes 0.23 eV.", "The mean distance to the atoms that were nearest to each site goes from 1.93 to 1.99 Å with Ti on Al1's site (6 O, which end at 1.81 to 2.18 Å) and from 1.95 to 1.92 Å with Al on Ti's site (6 O).", "The crystal's gap in r²SCAN is 2.91 eV, and the swap leaves no level deep in it, and no free electrons or holes. Its filled levels lie up to about 0.1 eV above the valence band.", "A learned potential (PET-OMat) gave DFT its first guesses, and found no other low minimum by pushing the atoms around this pair, leaving aside any in which it goes back. Also relaxed: Al2–Ti (3.28 Å), 0.75 eV higher."]}, "run_times": {"this_property": ["The learned potential PET-OMat, relaxations of a supercell with an antisite pair (104 atoms, 2 defect positions): 48 s on 16 vCPUs (Intel Xeon).", "r²SCAN relaxation in a fixed cell, 3 runs (104 atoms, 9 k-points): from 32 s (5 steps) to 40 s (6 steps) on 16 vCPUs (AMD EPYC), summing to 1.9 min.", "r²SCAN single point, 5 runs (104 atoms): from 37 s (16 k-points) to 56 s (9 k-points, spin-polarised) on 16 vCPUs (AMD EPYC), summing to 3.9 min.", "r²SCAN single point, 2 runs (13 atoms): 13 s (72 k-points) and 19 s (128 k-points) on 4 vCPUs (AMD EPYC).", "Together these used 1.8 vCPU-hours.", "Its runs, timed or not, include those on the perfect crystal."]}}